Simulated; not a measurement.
{"formula": "C4H12N2O13Si6", "space_group": "C2/c", "property": "band gap under pressure", "method": {"name": "r²SCAN+rVV10, from cells of slightly less and more volume with the shape and atoms relaxed, at 0 K", "program": "dft", "known_error": "In our tests of r²SCAN on nine mostly stiff crystals without moments, the gap's dE/d ln V was on average 1.0 eV from the measured one and its dE/dP 7 meV per GPa, though a soft crystal's error per GPa can be many times that."}, "notes": ["Its molecules, chains or layers are only weakly bound to one another, so the modulus, and any slope per GPa, is rough.", "The remaining notes are on the crystal's structure and ground state.", "The gap in r²SCAN+rVV10 is typically 20 to 30% too narrow, by our tests."], "caution": "Some of these results are doubtful; see the notes after them.", "values": {"gap_slope_with_pressure_meV_per_GPa": 68.2, "gap_slope_with_log_volume_eV": -1.63, "least_direct_gap_slope_with_log_volume_eV": -2.3, "hydrostatic_bulk_modulus_GPa": 23.9}, "structure": {"cell": {"a": 13.522, "b": 4.86, "c": 22.15, "beta": 90.47}, "sites": [["N", "8f", 0.1574, 0.1639, 0.0264], ["H", "8f", 0.116, -0.0167, 0.0425], ["H", "8f", 0.1111, 0.104, 0.9371], ["H", "8f", 0.1171, 0.3459, 0.0308], ["H", "8f", 0.2172, 0.4825, 0.4341], ["H", "8f", 0.2135, 0.0988, 0.4609], ["H", "8f", 0.2285, 0.2454, 0.1094], ["Si", "8f", 0.0331, 0.1304, 0.3196], ["Si", "8f", 0.0638, 0.3616, 0.6269], ["Si", "8f", 0.2467, 0.2799, 0.2901], ["C", "8f", 0.1804, 0.1057, 0.9624], ["C", "8f", 0.251, 0.314, 0.9363], ["O", "4e", 0, 0.1634, 0.25], ["O", "8f", 0.0255, 0.1855, 0.8416], ["O", "8f", 0.0363, 0.314, 0.1374], ["O", "8f", 0.0816, 0.3018, 0.5579], ["O", "8f", 0.1469, 0.2268, 0.3278], ["O", "8f", 0.1621, 0.301, 0.6678], ["O", "8f", 0.246, 0.1019, 0.2282]], "relaxed_in": "r²SCAN+rVV10", "starting_structure": "a measured one from the Crystallography Open Database"}, "ground_state": {"method": "r²SCAN+rVV10", "program": "dft", "energy_above_hull_meV_per_atom": 57, "band_gap_eV": 5.6, "magnetic_order": "none"}, "notes_on_the_results": {"notes": ["With 2% less and more volume (steps of 0.02 in ln V), and the shape and atoms relaxed, the pressure changes by +0.52 and −0.44 GPa, which is a bulk modulus of 23.9 GPa. Each 1% of volume changes a by 0.28%, b by 0.31% and c by 0.41%, and the angles too.", "The r²SCAN+rVV10 gap changes by +32 meV when squeezed and by −33 meV when stretched, so dE/d ln V is −1.63 eV and dE/dP is 68.2 meV per GPa.", "The least direct gap changes by +46 meV when squeezed and by −46 meV when stretched, so its dE/d ln V is −2.30 eV and its dE/dP is 96.2 meV per GPa.", "Its elastic constants didn't settle whether the structure is mechanically stable, and these results are for it with its symmetry kept.", "The remaining notes are on the crystal's structure and ground state.", "The crystal's relaxation moved far from the starting structure."]}, "run_times": {"this_property": ["r²SCAN+rVV10 relaxation in a fixed cell, 9 runs (74 atoms, 54 k-points): from 32 s to 1.8 min (both of those: 6 steps) on 16 vCPUs, summing to 7.5 min.", "r²SCAN+rVV10 single point with band energies, 3 runs (74 atoms, 15 k-points, bands at 25 k-points): 10 to 38 s each on 16 vCPUs (AMD EPYC), summing to 63 s.", "Together these used 2.3 vCPU-hours."]}}